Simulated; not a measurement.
{"formula": "Y3Ag4Zn2", "space_group": "C2/m", "property": "plasma frequency and Fermi velocity", "method": {"name": "r²SCAN", "program": "The DFT code and BoltzTraP2 26.3.1", "known_error": "In our tests on 28 metals, its plasma frequencies missed the measured ones by 13% in the median and were mostly too high, most of all in the magnets Fe and FeSn, at 1.7 and 2.6 times the measured."}, "notes": ["BoltzTraP2 interpolated the bands from 6463 irreducible k-points. The sums over the Fermi surface are at 300 K, without spin–orbit coupling. The plasma frequency is Drude's, unscreened. All electrons are taken to have one mean free path λ, which isn't calculated. Correlations that make electrons heavier are left out."], "structure": {"cell": {"a": 10.479, "b": 4.634, "c": 8.726, "beta": 115.66}, "sites": [["Y", "2a", 0, 0, 0], ["Y", "4i", 0.3439, 0, 0.3229], ["Ag", "4i", 0.0737, 0, 0.3984], ["Ag", "4i", 0.2784, 0, 0.9342], ["Zn", "4i", 0.3673, 0, 0.6974]], "relaxed_in": "r²SCAN", "starting_structure": "a calculated one from the Alexandria database"}, "values": {"plasma_frequency_eV": 3.95, "rms_fermi_velocity_1e5_m_per_s": 4.43, "resistivity_times_mean_free_path_1e-16_ohm_m2": 15.6, "lowest_plasma_frequency_eV": 3.3, "highest_plasma_frequency_eV": 4.54, "resistivity_times_mean_free_path_along_best_axis_1e-16_ohm_m2": 12.4, "resistivity_times_mean_free_path_along_worst_axis_1e-16_ohm_m2": 20.1}, "ground_state": {"method": "r²SCAN", "program": "dft", "energy_above_hull_meV_per_atom": 44, "magnetic_order": "none"}, "notes_on_the_results": {"notes": ["The plasma frequency is 4.54 eV along b, 3.93 at 19° from c and 3.30 at 19° from the normal to the bc plane, with a root mean square of 3.95. On their own k-mesh, these sums have 0.65 states per eV and atom at the Fermi level.", "The resistivity times λ is 12.4 × 10⁻¹⁶ Ω m² along b, 16.1 at 15° from c and 20.1 at 15° from the normal to the bc plane, with a harmonic mean of 15.6."]}, "run_times": {"this_property": ["r²SCAN single point with band energies, 14 runs (9 atoms, 240 k-points): from 10 s (bands at 323 k-points) to 57 s (bands at 1,292 k-points) on 16 vCPUs, summing to 5.9 min.", "BoltzTraP2, band interpolation and Boltzmann transport, 4 runs (9 atoms, 6 bands): from 4 s (116 irreducible k-points) to 24 s (2,248 irreducible k-points) on 4 vCPUs (AMD EPYC), summing to 38 s.", "BoltzTraP2, band interpolation and Boltzmann transport (9 atoms, 6 bands, 6,463 irreducible k-points): 96 s on 32 vCPUs (Intel Xeon).", "Together these used 2.5 vCPU-hours."]}}